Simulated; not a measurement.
{"formula": "Tl3CdNp2O9", "space_group": "P-3m1", "property": "relaxed structure and formation energy", "method": {"name": "r²SCAN", "program": "dft", "known_error": "On compounds of Pa to Cm in our tests, with or without rVV10, it missed over 50 measured formation enthalpies by 0.07 to 0.08 eV per atom and 147 volumes by 2.2% on average."}, "notes": ["A learned potential took the relaxation's first steps, and DFT finished it. No distortion of lower symmetry was looked for, except any that an order of spins or orbitals brings, so the crystal may be unstable against one.", "The values with spin–orbit coupling rest on a further run, with no atom moved and the spins started along c. All the others leave it out. With Pa to Cm we haven't tested the coupling's effect on the formation energy against measurement, and it can differ much between functionals and between programs.", "The hull is built from a list of measured and predicted phases of these elements, in the same method. Most of those were relaxed by a learned potential and then loosely by DFT, which in a few left the potential's cell as it was.", "In our tests the cohesive energies of Th to Cm missed by up to 1 eV per atom.", "Without spin–orbit coupling, which lowers free atoms of Tl, Pb, Bi and Po, the cohesive energy is too high.", "A label such as Tl1 counts that element's sites, in the structure's order.", "The formation energy is relative to hcp Tl, hcp Cd, α-Np and O₂ molecules.", "Our list of phases has no other structure of this formula, so none was compared.", "A partly filled 5f shell has several states in r²SCAN, and a calculation can end in one that is up to 0.1 eV per atom above the lowest, with another gap and another ranking of the magnetic orders.", "The moments on neptunium are the spins alone, without the orbital moment, which opposes the spin and is usually as large or larger. The real moments on neptunium, and their order, may be quite different, or they may vanish.", "Neptunium has no stable isotope, so this crystal is radioactive.", "With spin–orbit coupling a gap in r²SCAN is usually too narrow, so it needn't be nearer the real one than the gap without.", "r²SCAN can choose the wrong magnetic order, or give one to a crystal that really has none."], "caution": "Some of these results are doubtful; see the notes after them.", "values": {"formation_energy_eV_per_atom": -2.025, "energy_above_hull_meV_per_atom": 71, "cohesive_energy_eV_per_atom": 4.8, "band_gap_eV": 0.48, "gap_is_direct": false, "least_direct_gap_eV": 0.55, "density_g_per_cm3": 9.43, "volume_Å3_per_atom": 15.77, "magnetic_order": "ferromagnetic", "kind_of_order_is_decided_in_this_method": false, "net_moment_μB_per_formula_unit": 1.0, "formation_energy_with_spin_orbit_eV_per_atom": -2.028, "band_gap_with_spin_orbit_eV": 0.32, "dimensions_of_bonding": 3, "is_polar": false, "nearest_neighbours_Å": {"Np–O": 1.97, "Cd–O": 2.32, "Tl–O": 2.97}, "neighbours": {"Tl1": "12 O (6 at 3.01 and 6 at 3.03 Å) [TlO₁₂ cuboctahedron]", "Tl2": "12 O (3 at 2.97, 6 at 3.04 and 3 at 3.14 Å) [TlO₁₂ cuboctahedron]", "Cd": "6 O at 2.32 Å [CdO₆ octahedron]", "Np": "6 O (3 at 1.97 and 3 at 2.14 Å) [NpO₆ octahedron]", "O1": "2 Np at 2.14 Å (180° apart) and 4 Tl (2 at 3.03 and 2 at 3.14 Å)", "O2": "1 Np at 1.97 Å, 1 Cd at 2.32 Å and 4 Tl (1 at 2.97, 1 at 3.01 and 2 at 3.04 Å)"}, "shortest_distances_of_other_pairs_Å": {"Tl–Np": 3.61, "Tl–Cd": 3.67}, "lowest_mixture_of_other_formulas": [{"formula": "Tl2Np2O7", "space_group": "Imma", "share_of_atoms": 0.55, "formation_energy_eV_per_atom": -2.484, "structure_is_by_analogy": true}, {"formula": "Tl2NpO4", "space_group": "I4/mmm", "share_of_atoms": 0.233, "formation_energy_eV_per_atom": -2.129, "structure_is_by_analogy": true}, {"formula": "CdO", "space_group": "Fm-3m", "share_of_atoms": 0.133, "formation_energy_eV_per_atom": -1.257, "structure_is_from": "the Materials Project"}, {"formula": "Tl2O3", "space_group": "Ia-3", "share_of_atoms": 0.083, "formation_energy_eV_per_atom": -0.783, "structure_is_from": "the Materials Project"}], "energy_above_that_mixture_meV_per_atom": 71}, "structure": {"cell": {"a": 6.058, "c": 7.442}, "sites": [["Tl", "1a", 0, 0, 0], ["Tl", "2d", "1/3", "2/3", 0.3498], ["Cd", "1b", 0, 0, 0.5], ["Np", "2d", "1/3", "2/3", 0.8351], ["O", "3e", 0.5, 0, 0], ["O", "6i", 0.1785, 0.8215, 0.6842]], "relaxed_in": "r²SCAN", "before_relaxation": {"source": "a calculated one from the Alexandria database", "space_group": "P-3m1", "cell": {"a": 6.125, "c": 7.534}, "sites": [["Tl", "1a", 0, 0, 0], ["Tl", "2d", "1/3", "2/3", 0.3489], ["Cd", "1b", 0, 0, 0.5], ["Np", "2d", "1/3", "2/3", 0.8371], ["O", "3e", 0.5, 0, 0], ["O", "6i", 0.1792, 0.8208, 0.6864]]}}, "notes_on_the_results": {"notes": ["Through its 12 O, Tl1 shares faces with 6 Tl, 2 Cd and 6 Np, and corners with 12 Tl. Through its 12 O, Tl2 shares faces with 6 Tl, 3 Cd and 5 Np, and corners with 12 Tl. Through its 6 O, Cd shares faces with 8 Tl, and corners with 6 Np. Through its 6 O, Np shares faces with 8 Tl, and corners with 3 Cd and 3 Np (Np–O–Np 180°).", "The magnetic order is undecided, since the orders that were compared may have ended in different structures or states.", "In its magnetic order, a distortion shifts atoms by up to 0.06 Å, which is averaged out in the structure that is given. Before that averaging, half of Np has 6 O (3 at 1.97 and 3 at 2.09 Å) and half has 6 O (3 at 1.98 and 3 at 2.18 Å).", "The band gap runs from the top of the valence bands at L in the majority spin to the bottom of the conduction bands at K in the other. The least direct gap within one spin lies at L. r²SCAN puts the filled 5f levels of neptunium too high and the empty ones too low, so the real gap may be much wider than r²SCAN's, as it was by 1.5 to 2 eV in our tests of three dioxides.", "Spin–orbit coupling changes the gap by at most a third, and on average narrows the direct gaps by under a third of the least one, so the bands are taken not to be inverted by it."]}, "run_times": {"relaxation_and_ground_state": ["The learned potential PET-OMat, first guess at the structure, which DFT may not use (15 atoms): 9 s on 4 vCPUs (AMD EPYC).", "r²SCAN single point, 11 runs (15 atoms): from 15 s (100 k-points, light settings) to 99 s (4×4×4 k-mesh, spin-polarised, light settings) on 4 vCPUs (Intel Xeon), summing to 8.7 min.", "r²SCAN single point, 18 runs (spin-polarised): from 12 s (30 atoms, 50 k-points, light settings) to 6.8 min (30 atoms, 72 k-points, light settings) on 16 vCPUs, summing to 27 min.", "r²SCAN relaxation, 2 runs (15 atoms, spin-polarised): 38 s (144 k-points, 5 steps) and 67 s (100 k-points, 7 steps) on 16 vCPUs (Intel Xeon).", "r²SCAN single point with band energies, 2 runs (15 atoms, 144 k-points, spin-polarised): 33 s (bands at 33 k-points) and 49 s (bands at 85 k-points) on 16 vCPUs (Intel Xeon).", "r²SCAN single point with band energies (15 atoms, 4×4×4 k-mesh, bands at 11 k-points, spin-polarised): 84 s on 4 vCPUs (Intel Xeon).", "r²SCAN+SOC single point with band energies, 2 runs (15 atoms, 4×4×4 k-mesh): 93 s (bands at 11 k-points) and 5.0 min (with a search for the band edges over many further k-points) on 16 vCPUs (Intel Xeon).", "Together these used 10 vCPU-hours."]}}